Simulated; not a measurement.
{"formula": "BaNb2O3(PO4)2", "space_group": "R-3c", "property": "quasiparticle band gap", "method": {"name": "G₀W₀ from r²SCAN, without phonons or spin–orbit coupling, but for the values that name the coupling", "program": "dft", "known_error": "In our tests on 47 oxides of early transition metals, G₀W₀ from r²SCAN was nearly always too wide: by 0.3 eV on average against ten band gaps, and by 1.2 against 37 edges of absorption. With Ti, V or Cr that is probably partly because our basis is incomplete."}, "notes": ["For the gap with spin–orbit coupling, each band edge is moved as the coupling moves it in r²SCAN.", "Excitons absorb light below this gap: by some tens of meV in a covalent semiconductor, by up to several tenths of an eV in an oxide, and by 1 to 4 eV where molecular ions or separate groups, such as NO₂⁻ or VO₄³⁻, hold them.", "The DFT code gives the quasiparticle levels, and our own scripts extrapolate them in plane waves and k-points and interpolate them onto a denser mesh of k-points.", "Coordinates of k are in the reciprocal axes of the conventional cell."], "caution": "Some of these results are doubtful; see the notes after them.", "structure": {"cell": {"a": 5.089, "c": 59.069}, "sites": [["Ba", "6b", 0, 0, 0], ["Nb", "12c", 0, 0, 0.0656], ["P", "12c", 0, 0, 0.2009], ["O", "12c", 0, 0, 0.1754], ["O", "18e", 0.3856, 0, 0.25], ["O", "36f", 0.0138, 0.4339, 0.3765]], "relaxed_in": "r²SCAN", "starting_structure": "a calculated one from the Materials Cloud three-dimensional crystals database, as copied in the data set Massive Atomic Diversity"}, "values": {"band_gap_eV": 5.04, "gap_type": "direct, or nearly so", "valence_top_at": "Γ", "conduction_bottom_at": "Γ", "least_direct_gap_eV": 5.04, "numerical_error_eV": 0.07, "quasiparticle_weight_at_valence_top": 0.77, "quasiparticle_weight_at_conduction_bottom": 0.78, "gap_between_the_same_states_in_r²SCAN_eV": 3.12, "gap_between_the_same_states_with_bare_exchange_eV": 14.0, "band_gap_with_spin_orbit_eV": 5.01, "least_direct_gap_with_spin_orbit_eV": 5.01}, "measured": ["Measured on BaNb2P2O11 (R-3m): band gap 3.55 eV (powder, UV/Vis spectroscopy)."], "ground_state": {"method": "r²SCAN", "program": "dft", "energy_above_hull_meV_per_atom": 0, "band_gap_eV": 3.12, "magnetic_order": "none"}, "notes_on_the_results": {"notes": ["Other k-points, in another valley or along a flat band, lie so near an edge in energy that whether the gap is direct is too close to tell. Taken at face value, the valence band is 0.04 eV lower at a point near k = (0.25, 0, 1) than at Γ.", "On 16 k-points, with the screening and the empty bands cut off at 100 eV, G₀W₀'s gap is an unconverged 4.78 eV. Extrapolating the mesh, from 4 and 16 points, changes that by +0.03 eV. Extrapolating the basis, by runs with harder PAW files and cutoffs of up to 260 eV on a coarser mesh, and by a remainder that is fitted to higher cutoffs in small cells, changes it by +0.23 eV. The numerical error is about ±0.07 eV, mostly from the basis."]}, "run_times": {"this_property": ["G₀W₀@r²SCAN quasiparticle energies with their ground state, 2 runs (32 atoms, 4 k-points): 40 s (1,115 bands, 100 eV screening cutoff) and 67 s (1,191 bands, 105 eV screening cutoff) on 4 vCPUs (AMD EPYC).", "G₀W₀@r²SCAN quasiparticle energies with their ground state, 2 runs (32 atoms): 37 s (16 k-points, 1,115 bands, 100 eV screening cutoff) and 47 s (4 k-points, 2,238 bands, 165 eV screening cutoff) on 16 vCPUs (AMD EPYC).", "G₀W₀@r²SCAN quasiparticle energies with their ground state (32 atoms, 4 k-points, 4,317 bands, 260 eV screening cutoff): 2.4 min on 60 vCPUs (Intel Xeon).", "r²SCAN+SOC single point with band energies (32 atoms, 25 k-points, with a search for the band edges over many further k-points): 17 s on 16 vCPUs (AMD EPYC).", "Together these used 2.9 vCPU-hours."]}}